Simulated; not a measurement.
{"formula": "Ru3IrO8", "space_group": "Immm", "property": "plasma frequency and Fermi velocity", "method": {"name": "r²SCAN", "program": "The DFT code and BoltzTraP2 26.3.1", "known_error": "In our tests on 28 metals, its plasma frequencies missed the measured ones by 13% in the median and were mostly too high, most of all in the magnets Fe and FeSn, at 1.7 and 2.6 times the measured."}, "notes": ["BoltzTraP2 interpolated the bands from 280 irreducible k-points. The sums over the Fermi surface are at 300 K, without spin–orbit coupling. The plasma frequency is Drude's, unscreened. All electrons are taken to have one mean free path λ, which isn't calculated. Correlations that make electrons heavier are left out.", "These are the figures of the magnetic order that is given, and can change much with that order.", "The remaining notes are on the crystal's structure and ground state.", "Without a U, r²SCAN can turn an insulating oxide or halide with moments into a metal.", "The magnetic orders were compared without spin–orbit coupling, which is strong on Ru, and can change which is lowest.", "r²SCAN can give a metal moments that are too large, or that the real one lacks, and can choose the wrong order."], "structure": {"cell": {"a": 6.259, "b": 6.347, "c": 6.341}, "sites": [["Ru", "2a", 0, 0, 0], ["Ru", "4f", 0.2507, 0.5, 0], ["Ir", "2b", 0, 0.5, 0.5], ["O", "4i", 0, 0, 0.3058], ["O", "4j", 0.5, 0, 0.3061], ["O", "8n", 0.2496, 0.1941, 0]], "relaxed_in": "r²SCAN", "starting_structure": "an ordered model of a disordered alloy, made by putting other elements into a structure from the Materials Project or the Crystallography Open Database and relaxing it with the learned potential PET-OMat"}, "values": {"plasma_frequency_eV": 2.55, "rms_fermi_velocity_1e5_m_per_s": 2.55, "resistivity_times_mean_free_path_1e-16_ohm_m2": 21.8, "lowest_plasma_frequency_eV": 2.36, "highest_plasma_frequency_eV": 2.7, "resistivity_times_mean_free_path_along_best_axis_1e-16_ohm_m2": 20.1, "resistivity_times_mean_free_path_along_worst_axis_1e-16_ohm_m2": 23.9, "spin_polarisation_of_current_percent": -5}, "ground_state": {"method": "r²SCAN", "program": "dft", "energy_above_hull_meV_per_atom": 0, "magnetic_order": "ferrimagnetic"}, "notes_on_the_results": {"notes": ["The plasma frequency is 2.70 eV along c, 2.58 along a and 2.36 along b, with a root mean square of 2.55.", "The resistivity times λ is 20.1 × 10⁻¹⁶ Ω m² along a, 21.9 along c and 23.9 along b, with a harmonic mean of 21.8.", "The mean plasma frequency is 1.75 eV for the majority spin and 1.85 eV for the minority spin, which add in squares. In these sums the two spins have 0.19 and 0.21 states per eV and atom, with root-mean-square velocities of 2.54 and 2.55 × 10⁵ m/s. With one relaxation time, the current's spin polarisation is 5%, in favour of the minority spin."]}, "run_times": {"this_property": ["r²SCAN single point with band energies, 3 runs (12 atoms, 9×9×9 k-mesh, spin-polarised): from 20 s (bands at 102 k-points) to 24 s (bands at 320 k-points) on 16 vCPUs (AMD EPYC), summing to 67 s.", "BoltzTraP2, band interpolation and Boltzmann transport, 2 runs (12 atoms, 12 bands): 4 s (102 irreducible k-points) and 5 s (280 irreducible k-points) on 4 vCPUs (Intel Xeon).", "Together these used 18 vCPU-minutes."]}}